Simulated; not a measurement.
{"material": "amorphous As₄₇Se₅₃", "family": "infrared chalcogenide glasses", "design": {"base": "Se", "second": "As", "second_percent": 47, "third": null, "third_percent": 0, "fourth": null, "fourth_percent": 0}, "nominal_atomic_percent": {"As": 47.0, "Se": 53.0}, "method": "One cell of this glass, which learned potentials quenched from the melt and DFT then relaxed. One cell's values scatter about the glass's. The melts were cooled under a load, which was chosen to bring six trial glasses near their measured densities. So fast a quench leaves more disorder than a real glass has, and the composition may really crystallise or unmix. VASP then calculated the cells in r²SCAN+rVV10 at one k-point, without spin. A learned potential proposes how the ions follow a strain or a field, and directions in which it slides are pinned. That can leave one cell's modulus a fifth too high. The moduli are Voigt's averages, an upper bound. Neighbours are counted within 0.4 Å of the sum of their covalent radii but not across four-membered rings, and their means are over the atoms. The mean bond length averages each kind of bond's median. The formation energy is from the elements' crystals and molecules, with no correction. The electrons' responses are plain r²SCAN's. The spectrum is of independent electrons on a finer mesh, with the empty bands raised by HSE06's shift. Tauc's line is fitted where α is 100,000 to 400,000 per cm. The index is at 1550 nm, from that spectrum alone. The index leaves out the defects' absorption, below the Tauc gap or under 0.25 eV in r²SCAN. A nearly gapless cell's index can be a fifth from the others'.", "check_against_measurements": {"summary": "Against measurements on chalcogenide films and glasses, this method's mean error, and its root-mean-square error in a change, were: density 3% low and 4% (32 cases, and 1 with no value); Young's modulus 14% low and 20% (32 cases); index 7% high and 11% (18 cases); dielectric constant κ 4% high and 24% (8 cases, and 2 with no value); Tauc gap 22% low and 29% (27 cases). Over amorphous materials of all sorts, they were 1% high and 2% for 50 bond lengths, and 1% high and 13% for 53 coordination numbers. Between like materials the Tauc gap did no better than predicting no change. There were too few cases to judge dielectric constant κ. No formation energy or thermal conductivity was compared.", "properties": {"density": {"bar": "met", "least_change_taken_as_resolved": "10%"}, "Young's modulus": {"bar": "missed, with an error in a change of 20%, against a bar of 13% and 44% for predicting no change", "least_change_taken_as_resolved": "22%"}, "refractive index": {"bar": "missed, with an error in a change of 11%, against a bar of 3.5% and 22% for predicting no change", "least_change_taken_as_resolved": "13%"}, "mean bond length": {"bar": "missed, with an error in a change of 2.7% among films, against a bar of 2% and 22% for predicting no change", "least_change_taken_as_resolved": "4%"}, "mean coordination number": {"bar": "missed, with an error in a change of 13% (15% among films), against a bar of 10% and 69% for predicting no change", "least_change_taken_as_resolved": "17%"}}, "failed": {"Tauc gap, between like materials": "an error in a change of 29%, against a bar of 9% and 24% for predicting no change"}}, "atoms_in_the_cell": {"As": 48, "Se": 54}, "density_g_per_cm3": 4.418, "youngs_modulus_gpa": 13.41, "mean_coordination": 2.471, "mean_bond_length_angstrom": 2.433, "formation_energy_ev_per_atom": -0.035, "bulk_modulus_gpa": 11.973, "shear_modulus_gpa": 5.106, "failures": [], "structure_from_the_learned_potential": {"cubic_cell_side_angstrom": 14.256, "positions_angstrom": {"As": [[6.508, 1.252, 1.676], [5.754, 7.652, 1.442], [9.183, 4.793, 12.991], [11.842, 8.869, 3.44], [6.13, 6.588, 11.953], [0.996, 13.889, 1.604], [9.442, 13.341, 12.294], [13.386, 11.879, 3.924], [7.958, 5.569, 8.451], [3.102, 4.259, 11.226], [10.333, 3.283, 4.145], [2.061, 7.022, 4.851], [9.367, 7.397, 7.53], [6.825, 11.293, 5.26], [11.767, 8.397, 9.149], [12.728, 12.508, 14.029], [4.692, 7.252, 9.955], [11.012, 4.123, 8.981], [12.371, 11.509, 10.034], [5.754, 13.549, 9.199], [8.782, 9.348, 0.094], [5.765, 0.406, 5.199], [2.915, 0.819, 10.264], [8.971, 3.284, 0.719], [0.395, 4.403, 13.574], [12.001, 7.189, 12.517], [8.033, 0.506, 6.288], [6.669, 7.629, 5.67], [2.872, 0.808, 2.759], [9.005, 6.896, 5.113], [11.928, 0.264, 2.947], [12.227, 5.526, 2.065], [12.603, 13.813, 5.287], [12.211, 2.019, 8.398], [3.885, 9.71, 13.516], [11.252, 1.991, 11.838], [4.369, 9.519, 7.444], [0.821, 10.132, 1.593], [0.529, 13.7, 8.758], [6.545, 11.327, 12.142], [2.141, 10.249, 6.612], [3.187, 3.647, 4.726], [2.716, 7.051, 7.24], [2.019, 4.783, 7.892], [14.165, 5.178, 9.168], [1.144, 0.709, 13.564], [2.523, 11.942, 1.643], [1.948, 13.898, 6.761]], "Se": [[11.017, 0.543, 9.892], [10.378, 7.215, 10.769], [10.532, 10.448, 8.904], [6.136, 2.346, 3.797], [6.596, 3.308, 0.441], [3.981, 5.843, 4.008], [0.294, 5.794, 1.32], [6.172, 12.915, 3.603], [4.314, 0.708, 0.841], [12.527, 5.262, 7.422], [13.375, 9.424, 10.703], [13.852, 2.314, 0.25], [14.11, 2.773, 9.708], [5.511, 4.369, 11.198], [7.465, 12.027, 10.032], [2.757, 3.916, 13.607], [2.24, 8.497, 0.578], [13.958, 10.456, 13.763], [5.019, 11.804, 6.767], [10.546, 0.647, 13.734], [13.829, 13.739, 12.231], [4.159, 9.599, 9.884], [11.032, 8.381, 0.122], [6.206, 5.548, 6.793], [10.896, 11.465, 12.814], [7.593, 12.851, 13.734], [2.404, 12.743, 9.97], [0.312, 0.937, 5.465], [12.887, 9.984, 5.299], [5.617, 10.016, 0.946], [3.312, 1.33, 7.848], [5.12, 0.604, 11.167], [9.129, 4.761, 2.644], [8.024, 7.213, 0.862], [9.051, 2.952, 11.413], [7.212, 1.054, 8.487], [9.224, 3.771, 7.459], [1.064, 4.211, 5.771], [2.875, 9.309, 4.485], [7.495, 8.886, 7.584], [8.093, 9.463, 12.016], [9.504, 9.015, 4.158], [2.065, 3.068, 2.686], [8.66, 12.46, 6.318], [0.858, 8.475, 7.633], [11.586, 4.881, 13.157], [2.581, 6.61, 10.939], [13.617, 11.836, 7.933], [12.565, 6.719, 4.168], [11.268, 12.182, 2.781], [4.632, 6.638, 13.818], [3.084, 11.948, 13.589], [12.569, 3.418, 3.224], [9.696, 1.074, 3.364]]}}, "structure_relaxed_by_dft": {"cubic_cell_side_angstrom": 14.35, "positions_angstrom": {"As": [[6.468, 1.251, 1.708], [5.729, 7.737, 1.332], [9.113, 4.782, 13.184], [11.947, 8.916, 3.503], [6.21, 6.609, 11.908], [0.973, 13.968, 1.617], [9.512, 13.521, 12.432], [13.485, 11.973, 3.871], [7.988, 5.475, 8.487], [3.137, 4.281, 11.179], [10.497, 3.457, 4.152], [2.068, 7.135, 4.766], [9.414, 7.365, 7.693], [7.014, 11.384, 5.447], [11.79, 8.361, 9.265], [12.821, 12.562, 14.099], [4.819, 7.285, 9.907], [11.104, 4.066, 9.014], [12.467, 11.523, 10.081], [5.787, 13.76, 9.314], [8.76, 9.462, 0.033], [5.926, 0.324, 5.302], [2.835, 0.737, 10.397], [8.892, 3.303, 0.838], [0.338, 4.389, 13.536], [11.977, 7.215, 12.683], [8.171, 0.557, 6.469], [6.791, 7.541, 5.675], [2.837, 0.82, 2.77], [9.209, 6.911, 5.237], [12.002, 0.346, 3.065], [12.282, 5.691, 2.022], [12.759, 13.853, 5.345], [12.378, 1.992, 8.53], [3.861, 9.779, 13.549], [11.228, 2.102, 11.961], [4.503, 9.644, 7.454], [0.854, 10.199, 1.67], [0.57, 13.663, 8.786], [6.596, 11.475, 12.221], [2.235, 10.335, 6.673], [3.061, 3.674, 4.691], [2.731, 7.094, 7.156], [1.959, 4.829, 7.752], [14.271, 5.25, 9.127], [1.163, 0.671, 13.661], [2.554, 12.039, 1.601], [1.996, 14.013, 6.798]], "Se": [[11.166, 0.572, 10.053], [10.406, 7.143, 10.899], [10.609, 10.437, 8.971], [6.097, 2.28, 3.863], [6.513, 3.364, 0.581], [3.994, 5.841, 4.026], [0.252, 5.825, 1.19], [6.509, 12.97, 3.718], [4.293, 0.619, 0.865], [12.561, 5.229, 7.443], [13.388, 9.42, 10.832], [13.929, 2.296, 0.171], [14.176, 2.903, 9.903], [5.56, 4.362, 11.235], [7.54, 12.243, 10.148], [2.714, 3.988, 13.573], [2.279, 8.576, 0.61], [13.988, 10.435, 13.953], [5.09, 11.913, 6.828], [10.71, 0.676, 13.865], [14.029, 13.715, 12.31], [4.34, 9.653, 9.9], [11.047, 8.572, 0.076], [6.296, 5.441, 6.745], [10.965, 11.588, 12.867], [7.66, 12.953, 13.857], [2.446, 12.737, 10.017], [0.329, 0.958, 5.533], [12.996, 10.101, 5.301], [5.674, 10.118, 0.825], [3.308, 1.316, 7.987], [5.046, 0.627, 11.301], [9.131, 4.845, 2.695], [8.039, 7.336, 0.88], [8.982, 2.941, 11.584], [7.268, 1.176, 8.628], [9.312, 3.73, 7.479], [0.917, 4.312, 5.65], [2.943, 9.413, 4.507], [7.481, 8.803, 7.634], [8.146, 9.581, 12.044], [9.64, 9.075, 4.359], [2.057, 3.077, 2.59], [8.786, 12.599, 6.57], [0.97, 8.609, 7.733], [11.503, 4.91, 13.4], [2.656, 6.623, 10.807], [13.757, 11.787, 7.965], [12.703, 6.783, 4.205], [11.325, 12.395, 2.786], [4.69, 6.7, 13.763], [2.979, 11.98, 13.609], [12.593, 3.482, 2.921], [9.807, 1.19, 3.616]]}}, "run_times": ["melt and quench on a learned NEP in LAMMPS, and an anneal on PET-MAD-S 1.6, 6 runs (98 to 102 atoms): 699 to 1,343 s each on 4 vCPUs (AMD EPYC, Intel Xeon).", "r²SCAN+rVV10 relaxation in VASP, 6 runs (98 to 102 atoms): 625 to 914 s each on 16 vCPUs (AMD EPYC, Intel Xeon).", "r²SCAN response to a field in VASP, 4 runs (98 to 102 atoms): 1,065 to 1,779 s each on 16 vCPUs (AMD EPYC, Intel Xeon).", "r²SCAN+rVV10 force constants in VASP, 4 runs (98 to 102 atoms): 441 to 704 s each on 16 vCPUs (AMD EPYC).", "r²SCAN+rVV10 elastic constants in VASP, 6 runs (98 to 102 atoms): 592 to 1,325 s each on 16 vCPUs (AMD EPYC, Intel Xeon).", "HSE06 levels in VASP, 4 runs (98 to 102 atoms): 174 to 189 s each on 16 vCPUs (AMD EPYC, Intel Xeon).", "r²SCAN optical spectrum in VASP, 4 runs (98 to 102 atoms): 357 to 457 s each on 16 vCPUs (Intel Xeon)."]}